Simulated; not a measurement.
{"formula": "KY(TeO3)2", "space_group": "Pnma", "property": "relaxed structure and ground state", "method": {"name": "vdW-DF2", "program": "VASP 6.6.1", "in_general": "The crystal is relaxed with density functional theory in VASP, a plane-wave PAW code, using vdW-DF2, a nonlocal van der Waals functional, with spin. DFT starts from a learned potential's guess (PET-MAD or PET-OMat) where that lies near the starting structure, and from the starting structure too where the guess goes far. A few collinear magnetic orders are tried wherever a moment survives, and the relaxation keeps the starting symmetry unless such an order lowers it. All this is at 0 K, for perfectly ordered crystals, without zero-point energy, spin–orbit coupling or a Hubbard U. VASP gives the energies, forces and stresses, and our own optimiser moves the atoms and the cell, with the stress corrected for the finite cutoff."}, "values": {"volume_Å3_per_atom": 18.93, "density_g_per_cm3": 4.2, "formation_energy_eV_per_atom": -2.115, "band_gap_eV": 3.09, "least_direct_gap_eV": 3.09, "magnetic_order": "none"}, "structure": {"cell": {"a": 13.881, "b": 6.14, "c": 8.885}, "sites": [["K", "4c", 0.123, 0.25, -0.002], ["Y", "4c", 0.4051, 0.25, 0.7888], ["Te", "4c", 0.1987, 0.25, 0.4998], ["Te", "4c", 0.4209, 0.25, 0.2214], ["O", "4c", 0.3321, 0.25, 0.5555], ["O", "4c", 0.4732, 0.25, 0.0222], ["O", "8d", 0.0072, 0.512, 0.8031], ["O", "8d", 0.2061, 0.0092, 0.3637]], "relaxed_in": "vdW-DF2", "starting_structure": "a measured one from the Crystallography Open Database", "before_relaxation": {"space_group": "Pnma", "cell": {"a": 13.563, "b": 5.991, "c": 8.56}, "sites": [["K", "4c", 0.1296, 0.25, 0.0043], ["Y", "4c", 0.409, 0.25, 0.7878], ["Te", "4c", 0.197, 0.25, 0.5042], ["Te", "4c", 0.4202, 0.25, 0.2213], ["O", "4c", 0.3311, 0.25, 0.5528], ["O", "4c", 0.4783, 0.25, 0.0248], ["O", "8d", 0.0104, 0.5127, 0.8066], ["O", "8d", 0.2007, 0.0116, 0.3676]]}}, "measured": ["Measured at 298 K: a = 13.563 Å, b = 5.991 Å and c = 8.560 Å (Kim et al., Inorganic Chemistry, 2014; COD 4341954). The relaxed volume is 8.9% larger. In the measured cell, the relaxed fractional coordinates put every atom within 0.11 Å of its measured place."], "notes_on_the_results": {"notes": ["Relaxed KY(TeO₃)₂: space group Pnma, 40 atoms in the primitive cell, 18.93 Å³ per atom, 4.20 g/cm³", "Neighbours: K has 8 O at 2.86 to 3.17 Å [2 more O at 3.75 Å]. Y has 6 O (1 at 2.28, 2 at 2.29 and 3 at 2.31 Å) [YO₆ octahedron, angles 87 to 94°]. Te1 and Te2 have 3 O at 1.91 to 1.92 Å [TeO₃ trigonal pyramid]. O1 and O3 have 1 Te at 1.91 to 1.92 Å, 1 Y at 2.29 to 2.31 Å and 2 K at 2.86 to 3.17 Å. O2 has 1 Te at 1.91 Å and 1 Y at 2.28 Å. O4 has 1 Te at 1.91 Å, 1 Y at 2.31 Å and 1 K at 3.10 Å. The shortest K–Y distance is 3.96 Å.", "Formation energy: −2.115 eV per atom, from bcc K (space group Im-3m), hcp Y (space group P6_3/mmc), trigonal Te (space group P3_121) and O₂ molecules.", "Magnetism: no moments survive from a start with parallel spins.", "Band gap (vdW-DF2): 3.09 eV, direct, at Γ."]}, "run_times": {"this_calculation": ["The learned potential PET-MAD, first guess at the structure, which DFT may not use (40 atoms): 13 s on 4 vCPUs (AMD EPYC).", "VASP, vdW-DF2 single point, 2 runs (40 atoms): 4.1 min (8 k-points, spin-polarised, light settings) and 6.2 min (36 k-points) on 32 vCPUs (AMD EPYC).", "The learned potential PET-OMat, finite-difference Hessian to precondition DFT's relaxation (40 atoms): 13 s on 4 vCPUs (Intel Xeon).", "VASP, vdW-DF2 relaxation (40 atoms, 8 k-points, 8 steps): 44 min on 32 vCPUs (AMD EPYC).", "VASP, vdW-DF2 single point with band energies (40 atoms, 12 k-points, bands at 87 k-points): 23 min on 32 vCPUs (Intel Xeon).", "Together these used 41 vCPU-hours."]}}